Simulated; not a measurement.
{"property": "XPS core-level shifts at a defect", "host": "rock-salt MgO", "formula": "MgO", "space_group": "Fm-3m", "defect": "Ag on a site of Mg", "symbol": "Ag_Mg(-1)", "charge": -1, "series": ["Core-level shifts of the host's atoms around a guest on a site of Mg in rock-salt MgO"], "method": "Every value is calculated by DFT, and not measured, in the plane-wave PAW program VASP 6.6.1. The cell has 160 sites, on a lattice from r²SCAN in our DFT code, with one mean-value k-point, a cutoff of 410 eV and the PAW files Ag, Mg_GW and O. The start is the lowest state of this charge in an earlier search of many sites, shapes and spins, in r²SCAN and HSE06. Its relaxation is in the meta-GGA r²SCAN, as a closed shell. That state's bonds, charges and core levels are used to choose at most three atoms, within 5.5 Å of the defect. On that structure, r²SCAN, the screened hybrid HSE06 and the GGA PBEsol give each one's binding energy as the difference of two total energies (ΔSCF), without and with a whole core hole. Its electron leaves the cell, the valence electrons relax, and the atoms and the other core electrons are held. The hole has no spin, and there is no spin–orbit coupling. Such an energy holds a constant of the PAW file, so only its shift is given, from a reference in the same supercell. Our own code aligns each cell with the perfect one by its far atoms' core levels, and takes out the potential of a charged defect's images, as Kumagai and Oba's point charges (Phys. Rev. B 89, 195205) in the crystal's calculated static permittivity. Bader charges are from critic2, with the smooth valence density summed in the whole density's basins, so they can differ from all-electron ones. The warm-ups start from neutral atoms' density, which in a charged cell draws a harmless warning from VASP's mixer (BRMIX).", "definitions": "A positive shift is to a higher binding energy. It's that between two peaks of one sample, with one Fermi level, in the limit of few defects. A defect that moves the Fermi level also moves all the peaks together, which isn't counted. A charged defect's own potential is counted, with no screening by free carriers or by a nearby defect of the other sign. The initial-state part is from the Kohn–Sham core level in the ground state, and the screening part is the rest, which is negative where the electrons screen the hole better than at the reference. The final state is the one that an SCF with a closed shell reached, and there are no satellites, widths or intensities. Few atoms lie beside a dilute defect, so a shift doesn't show that its peak could be seen. A small v is a vacancy.", "lab_check": "This method missed its lab check, whose mark was a mean miss of 25%. On 36 shifts of a host's atom with one or two known bonds changed, r²SCAN's mean miss was 0.63 eV, or 56% of the measured shifts' mean size (59% in HSE06 and 52% in PBEsol). Of the 34 that were measured at 0.3 eV or more, it gave 33 the right sign and 1 almost no shift, but it gave the smaller shift of Si–H in silicon the wrong sign. All are lines of O, C, Si, Ge or As, so no metal's line was checked, and none was measured at a lone defect in a bulk crystal. They are of the same bond at a surface, at an interface or in a film, where its strain, screening and charge differ. Our shift was too large in 13 of the 14 where our defect was charged (mostly O–H), and too small in 15 of the 22 where it was neutral. On 6 shifts between two forms of a guest, mostly in heavily doped or implanted samples, r²SCAN's mean miss was 2.55 eV (89%), with every sign right. Most of that miss is from two shifts in SiO₂ between forms of opposite charge, which it made about 2.5 times too large.", "known_error": "In our tests in r²SCAN, a cell about twice as large moved 35 shifts at 16 charged defects by a mean 0.02 eV (1.5% of their mean size) and at most 0.08, and 12 shifts at 6 neutral ones by a mean 0.04 eV (6%) and at most 0.15, at a deep defect in silicon. A cutoff of 600 eV with harder PAW files for the light elements moved 20 shifts by a mean 0.01 eV (0.7%). Like atoms' core levels in the perfect cells differ by up to 0.04 eV, and mostly by under 0.01, so a shift of under 0.1 eV means little. Searching 47 defects again, with three times the random moves, found a state that was over 0.1 eV lower at 5 of their 154 stable charges (3%), all in oxides.", "notes": ["A list of an atom's neighbours stops at twelve or fourteen, and may skip mere contacts, so more atoms can lie within its range of lengths.", "Ag's own line isn't given, as this defect is the reference for Ag's other forms in this crystal.", "In our test on one pair of gas molecules, the frozen core of this PAW file for Mg made the Mg 2p shift 13% larger than all-electron ΔSCF's in PySCF."], "lines": [{"line": "O 1s", "atom": "O6", "which": "the O whose bonds the defect changes most, or one of several such, which is on or near a site of its own, 2.3 Å from the nearest part of the defect", "neighbours_in_r²SCAN": "5 Mg at 1.95 to 2.10 Å and 1 Ag at 2.31 Å", "Bader_charge_in_r²SCAN_e": -1.6, "against": "the line of O in the perfect crystal", "shift_eV": {"r²SCAN": -0.97, "HSE06": -0.93, "PBEsol": -0.92}, "agreement_between_methods": "The three methods agree on the sign. They span 0.05 eV, or 5% of their mean size.", "parts_in_r²SCAN_eV": {"initial_state": -0.71, "screening": -0.26}, "alignment_and_images_included_in_r²SCAN_eV": -0.28, "reference_sites_in_r²SCAN": [{"neighbours": "6 Mg at 2.10 Å", "Bader_charge_e": -1.67}]}, {"line": "Mg 2p", "atom": "Mg18", "which": "of the Mg at and around the defect, the one with the largest initial-state shift, which is on or near a site of its own, 4.3 Å from the nearest part of the defect", "neighbours_in_r²SCAN": "6 O at 1.95 to 2.12 Å", "Bader_charge_in_r²SCAN_e": 1.66, "against": "the line of Mg in the perfect crystal", "shift_eV": {"r²SCAN": -0.68, "HSE06": -0.68, "PBEsol": -0.65}, "agreement_between_methods": "The three methods agree on the sign. They span 0.03 eV, or 4% of their mean size.", "parts_in_r²SCAN_eV": {"initial_state": -0.61, "screening": -0.07}, "alignment_and_images_included_in_r²SCAN_eV": -0.25, "reference_sites_in_r²SCAN": [{"neighbours": "6 O at 2.10 Å", "Bader_charge_e": 1.67}]}], "structure_in_r²SCAN": {"shape": "One Ag lies on a 6-fold site of Mg, with 6 O at 2.30 to 2.31 Å and 6 Mg at 2.96 Å.", "largest_force_eV_per_Å": 0.02, "nearest_and_most_shifted_atoms": {"columns": "atom, x, y and z (Å from the defect's middle), Bader charge (e), and initial-state shift (eV; Mg 2p and O 1s) from its own site in the perfect crystal, or for one of the defect's own atoms from its reference", "rows": ["Ag1 0.000 0.000 0.000 +0.47 –", "O2 -2.305 0.000 -0.002 -1.60 -0.71", "O3 0.000 0.001 2.306 -1.60 -0.71", "O4 0.004 0.000 -2.306 -1.60 -0.71", "O5 2.308 0.000 0.000 -1.60 -0.71", "O6 0.002 2.308 0.000 -1.60 -0.71", "O7 0.003 -2.308 0.000 -1.60 -0.71", "Mg8 -2.091 0.000 2.088 +1.67 -0.30", "Mg9 -2.089 0.000 -2.092 +1.67 -0.30", "Mg10 2.092 0.000 2.090 +1.67 -0.30", "Mg11 0.000 2.092 2.090 +1.67 -0.30", "Mg12 -2.090 -2.093 -0.002 +1.67 -0.30", "Mg13 2.094 0.000 -2.090 +1.67 -0.31", "Mg14 -2.090 2.094 -0.002 +1.67 -0.30", "Mg15 0.002 -2.092 -2.092 +1.67 -0.30", "Mg16 0.001 -2.094 2.091 +1.67 -0.30", "Mg17 -0.001 0.000 4.256 +1.66 -0.61", "Mg18 4.258 0.000 0.003 +1.66 -0.61"]}, "primitive_cell_Å": ["2.1019 -2.1019 0.0000", "-2.1019 0.0000 -2.1019", "2.1019 2.1019 0.0000"], "supercell_matrix": [[1, 4, 5], [-1, -2, 3], [3, -2, -1]], "nearest_image_Å": 12.6}, "run_times": ["r²SCAN relaxation in VASP, with core levels and a triplet's single point (160 atoms): 785 s on 16 vCPUs (Intel Xeon).", "r²SCAN relaxation of the perfect cell in VASP, with core levels and Bader charges (160 atoms): 262 s on 16 vCPUs (AMD EPYC).", "r²SCAN single point in VASP, and its Bader charges in critic2, 2 runs (160 atoms): 217 to 300 s each on 16 vCPUs (AMD EPYC).", "r²SCAN single points without a core hole and with each, in VASP, from a semilocal warm-up, 3 runs (160 atoms): 244 to 641 s each on 16 vCPUs (AMD EPYC).", "HSE06 single point without a core hole, in VASP, from a semilocal warm-up, 2 runs (160 atoms): 462 to 625 s each on 16 vCPUs (AMD EPYC, Intel Xeon).", "HSE06 single point with a core hole, in VASP, from a semilocal warm-up, 4 runs (160 atoms): 546 to 833 s each on 16 vCPUs (AMD EPYC, Intel Xeon).", "PBEsol single points without a core hole and with each, in VASP, from a semilocal warm-up, 3 runs (160 atoms): 115 to 203 s each on 16 vCPUs (AMD EPYC).", "PBEsol single point without a core hole, in VASP, from a semilocal warm-up (160 atoms): 59 s on 16 vCPUs (AMD EPYC)."]}